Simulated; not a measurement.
{"material": "amorphous Si₅₉Al₂₂B₁₉ oxynitride with 49% N", "family": "silicate glasses and oxynitrides", "design": {"base": "Si", "second": "Al", "second_percent": 22, "third": "B", "third_percent": 19, "fourth": null, "fourth_percent": 0, "nitrogen": 49}, "nominal_atomic_percent": {"Al": 9.01, "B": 7.78, "N": 28.93, "O": 30.11, "Si": 24.16}, "method": "The learned potential PET-MAD-S 1.6 cooled 6 melts of about 100 atoms (starting temperature 3900 to 4300 K) at 110 to 120 K/ps, with its pressure corrected to DFT's, to 45% of their starting temperature, and then to 300 K in a few ps. r²SCAN+rVV10 then relaxed each glass's atoms and volume at 0 K. Springs kept the hot anions from pairing. So fast a quench leaves more disorder than a real glass has, and the composition may really crystallise or unmix. VASP then calculated the cells in r²SCAN+rVV10 at one k-point, without spin. A cell counts as relaxed if no force is over 0.15 eV/Å. A learned potential proposes how the ions follow a strain or a field, and directions in which it slides are pinned. That can leave one cell's modulus a fifth too high. The moduli are Voigt's averages, an upper bound. Neighbours are counted within 1.32 times the cation's usual distance to its three nearest anions, and their means are over the cations. The mean bond length averages each kind of bond's median. The formation energy is from the elements' crystals and molecules, whose runs had their own cutoff and k-meshes, with no correction. The electrons' responses are plain r²SCAN's. The spectrum is of independent electrons on a finer mesh, with the empty bands raised by HSE06's shift. Tauc's line is fitted where α is 30,000 to 200,000 per cm, and no gap is given where it ends well below the cells' lowest transitions. The index is at 633 nm, from ε∞ in a finite field, with that spectrum's dispersion.", "check_against_measurements": {"summary": "Against measurements on dense films and bulk glasses of oxides and oxynitrides, this method's mean error, and its root-mean-square error in a change, were: density 1% low and 5% (45 cases); Young's modulus 18% low and 21% (29 cases); index 1% high and 3% (34 cases); dielectric constant κ 3% low and 37% (76 cases); Tauc gap 13% low and 23% (31 cases, and 1 with no value). Over amorphous materials of all sorts, they were 1% high and 2% for 50 bond lengths, and 1% high and 13% for 53 coordination numbers. No formation energy or thermal conductivity was compared.", "properties": {"density": {"bar": "met", "least_change_taken_as_resolved": "12%"}, "Young's modulus": {"bar": "missed, with an error in a change of 21% (23% among films), against a bar of 11% and 64% for predicting no change", "least_change_taken_as_resolved": "26%"}, "refractive index": {"bar": "missed, with an error in a change of 4.1% among films, against a bar of 3.5% and 19% for predicting no change", "least_change_taken_as_resolved": "7%"}, "dielectric constant κ": {"bar": "missed, with an error in a change of 37% (45% among films), against a bar of 15% and 90% for predicting no change", "least_change_taken_as_resolved": "57%"}, "Tauc gap": {"bar": "missed, with an error in a change of 23%, against a bar of 9% and 39% for predicting no change", "least_change_taken_as_resolved": "26%"}, "mean bond length": {"bar": "missed, with an error in a change of 2.7% among films, against a bar of 2% and 22% for predicting no change", "least_change_taken_as_resolved": "4%"}, "mean coordination number": {"bar": "missed, with an error in a change of 13% (15% among films), against a bar of 10% and 69% for predicting no change", "least_change_taken_as_resolved": "17%"}}}, "caution": "Some of these results are doubtful; see the notes after them.", "density_g_per_cm3": {"mean": 2.68, "standard_error": 0.024, "cells": 6}, "youngs_modulus_gpa": {"mean": 149.413, "standard_error": 2.797, "cells": 6}, "refractive_index": {"mean": 1.764, "standard_error": 0.006, "cells": 4}, "static_dielectric_constant": {"mean": 6.409, "standard_error": 0.105, "cells": 4}, "tauc_gap_ev": {"mean": 5.214, "standard_error": 0.076, "cells": 4}, "mean_coordination": {"mean": 3.869, "standard_error": 0.025, "cells": 6}, "mean_bond_length_angstrom": {"mean": 1.689, "standard_error": 0.003, "cells": 6}, "formation_energy_ev_per_atom": {"mean": -1.939, "standard_error": 0.008, "cells": 6}, "reuss_lower_bound_on_youngs_modulus_gpa": 140.29, "neighbours": {"Al": {"N": {"number": 2.315, "median_distance_angstrom": 1.877}, "O": {"number": 1.981, "median_distance_angstrom": 1.836}}, "B": {"N": {"number": 2.085, "median_distance_angstrom": 1.455}, "O": {"number": 0.872, "median_distance_angstrom": 1.383}}, "N": {"Al": {"number": 0.723, "median_distance_angstrom": 1.877}, "B": {"number": 0.566, "median_distance_angstrom": 1.455}, "Si": {"number": 1.792, "median_distance_angstrom": 1.72}}, "O": {"Al": {"number": 0.594, "median_distance_angstrom": 1.836}, "B": {"number": 0.228, "median_distance_angstrom": 1.383}, "Si": {"number": 1.483, "median_distance_angstrom": 1.641}}, "Si": {"N": {"number": 2.153, "median_distance_angstrom": 1.72}, "O": {"number": 1.854, "median_distance_angstrom": 1.641}}}, "spectrum": {"note": "Near and below the gap it includes the defect states that so fast a quench leaves.", "photon_energy_ev": [4.2, 4.7, 5.2, 5.7, 6.2, 6.7, 7.2, 7.7, 8.2], "epsilon_2": [0.0, 0.004, 0.056, 0.107, 0.296, 0.68, 1.024, 1.454, 1.838]}, "notes_on_the_results": {"known_limit": "Over the 6 cells of amorphous Si₅₉Al₂₂B₁₉ oxynitride with 49% N, 4 of the 47 B atoms have only two neighbours. The learned potential's fast quench often leaves such atoms, so boron's coordination here, and the properties that depend on it, needn't be a real glass's.", "remarks": ["HSE06's highest filled and lowest empty levels at Γ, which may be a defect's, lie 4.64, 4.41, 4.85, 4.74 eV apart in the cells. It puts the six levels on each side of the gap 0.95 eV further apart, on average, than r²SCAN does.", "Tauc's line is fitted to the cells' mean r²SCAN spectrum of independent electrons, raised by that much, where α is 30,000 to 200,000 cm⁻¹. α first reaches 10,000 cm⁻¹ at 5.45 eV and 100,000 cm⁻¹ at 6.65 eV.", "The cells' own indices are 1.779, 1.751, 1.764, 1.763, and those cells' mean density is 2.679 g/cm³."]}, "run_times": ["melt and quench on the learned potential PET-MAD-S 1.6 (with VASP's single points, to correct its pressure), 5 runs (98 to 100 atoms): 6,607 to 6,892 s each on 4 vCPUs (AMD EPYC).", "r²SCAN+rVV10 relaxation in VASP, 6 runs (98 to 100 atoms): 217 to 472 s each on 16 vCPUs (AMD EPYC, Intel Xeon).", "r²SCAN response to a field in VASP, 4 runs (98 to 100 atoms): 472 to 958 s each on 16 vCPUs (AMD EPYC, Intel Xeon).", "r²SCAN+rVV10 force constants in VASP, 4 runs (98 to 100 atoms): 430 to 748 s each on 16 vCPUs (AMD EPYC).", "r²SCAN+rVV10 elastic constants in VASP, 6 runs (98 to 100 atoms): 584 to 2,668 s each on 16 vCPUs (AMD EPYC, Intel Xeon).", "HSE06 levels in VASP, 4 runs (98 to 100 atoms): 116 to 125 s each on 16 vCPUs (AMD EPYC).", "r²SCAN optical spectrum in VASP, 4 runs (98 to 100 atoms): 419 to 848 s each on 16 vCPUs (AMD EPYC, Intel Xeon).", "melt and quench on the learned potential PET-MAD-S 1.6 (100 atoms): 4,388 s on 4 vCPUs (Intel Xeon)."]}